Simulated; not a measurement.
{"formula": "Ti2Mn2Rh2GaAl", "space_group": "P-4m2", "property": "relaxed structure and formation energy", "method": {"name": "r²SCAN", "program": "dft", "known_error": "On alloys and other crystals with few anions or none in our tests, it missed measured formation enthalpies by 0.05 eV per atom and volumes by 1.5% on average. Its competing phases and elements may have used any of our builds. Put on one zero, their energies agreed within 0.13 meV per atom in nine of ten, but about one magnetic run in fifty ended in another state."}, "notes": ["A learned potential took the relaxation's first steps, and DFT finished it. No distortion of lower symmetry was looked for, except any that an order of spins or orbitals brings, so the crystal may be unstable against one.", "The hull is built from a list of measured and predicted phases of these elements, in the same method. Most of those were relaxed by a learned potential and then loosely by DFT, which in a few left the potential's cell as it was.", "In our tests the cohesive energies of 22 transition metals missed by 0.4 eV per atom on average, and a compound carries its elements' errors in proportion.", "A label such as Ti1 counts that element's sites, in the structure's order.", "Our list of phases has no other structure of this formula, so none was compared.", "Its gap is called direct or indirect in the zone of the magnetic cell, which is twice as large as the crystal's primitive cell and folds its bands.", "r²SCAN can choose the wrong magnetic order, or give one to a crystal that really has none."], "caution": "Some of these results are doubtful; see the notes after them.", "values": {"formation_energy_eV_per_atom": -0.628, "energy_above_hull_meV_per_atom": 54, "cohesive_energy_eV_per_atom": 4.77, "band_gap_eV": 0.12, "gap_is_direct": false, "least_direct_gap_eV": 0.15, "density_g_per_cm3": 7.37, "volume_Å3_per_atom": 14.32, "magnetic_order": "antiferromagnetic", "kind_of_order_is_decided_in_this_method": true, "net_moment_μB_per_formula_unit": 0.0, "dimensions_of_bonding": 3, "is_polar": false, "nearest_neighbours_Å": {"Mn–Ga": 2.64, "Rh–Al": 2.64, "Ti–Mn": 2.64, "Ti–Rh": 2.64}, "neighbours": {"Ti1": "4 Mn at 2.64 Å, 4 Rh at 2.66 Å, 2 Al at 2.94 Å and 4 Ga at 3.12 Å", "Ti2": "4 Rh at 2.64 Å, 4 Mn at 2.66 Å, 2 Ga at 2.94 Å and 4 Al at 3.12 Å", "Mn": "4 Ti (2 at 2.64 and 2 at 2.66 Å), 2 Ga at 2.64 Å, 2 Al at 2.66 Å and 6 Rh (1 at 2.93, 1 at 2.94 and 4 at 3.12 Å)", "Rh": "4 Ti (2 at 2.64 and 2 at 2.66 Å), 2 Al at 2.64 Å, 2 Ga at 2.66 Å and 6 Mn (1 at 2.93, 1 at 2.94 and 4 at 3.12 Å)", "Ga": "4 Mn at 2.64 Å, 4 Rh at 2.66 Å and 6 Ti (2 at 2.94 and 4 at 3.12 Å)", "Al": "4 Rh at 2.64 Å, 4 Mn at 2.66 Å and 6 Ti (2 at 2.94 and 4 at 3.12 Å)"}, "lowest_mixture_of_other_formulas": [{"formula": "Rh2TiAl", "space_group": "I4/mmm", "share_of_atoms": 0.5, "formation_energy_eV_per_atom": -1.077, "structure_is_from": "OQMD"}, {"formula": "Ti4MnGa3", "space_group": "I4/mcm", "share_of_atoms": 0.25, "formation_energy_eV_per_atom": -0.485, "structure_is_from": "our own calculations"}, {"formula": "Mn3Ga", "space_group": "I4/mmm", "share_of_atoms": 0.125, "formation_energy_eV_per_atom": -0.172, "structure_is_from": "the Materials Project"}, {"formula": "Mn", "share_of_atoms": 0.125}], "energy_above_that_mixture_meV_per_atom": 54}, "structure": {"cell": {"a": 4.416, "c": 5.873}, "sites": [["Ti", "1a", 0, 0, 0], ["Ti", "1c", 0.5, 0.5, 0.5], ["Mn", "2g", 0, 0.5, 0.2477], ["Rh", "2g", 0, 0.5, 0.7469], ["Ga", "1b", 0.5, 0.5, 0], ["Al", "1d", 0, 0, 0.5]], "relaxed_in": "r²SCAN", "before_relaxation": {"source": "a calculated one from the Open Quantum Materials Database", "space_group": "P-4m2", "cell": {"a": 4.248, "c": 6.01}, "sites": [["Ti", "1a", 0, 0, 0], ["Ti", "1c", 0.5, 0.5, 0.5], ["Mn", "2g", 0, 0.5, 0.2505], ["Rh", "2g", 0, 0.5, 0.7472], ["Ga", "1b", 0.5, 0.5, 0], ["Al", "1d", 0, 0, 0.5]]}}, "notes_on_the_results": {"notes": ["The formation energy is relative to ω-Ti (lower in r²SCAN than its usual form), antiferromagnetic δ-Mn (lower in r²SCAN than its usual form), fcc Rh, α-Ga and fcc Al.", "In its magnetic order, a distortion strains the crystal by up to 0.7%, which is averaged out in the structure that is given.", "Calculated moments can open a gap as narrow as this crystal's in one that is really a metal, as r²SCAN's do in TaSe₂, though a real gap may also be wider."]}, "run_times": {"relaxation_and_ground_state": ["The learned potential PET-OMat, first guess at the structure, which DFT may not use (8 atoms): 10 s on 4 vCPUs (AMD EPYC).", "r²SCAN single point, 7 runs (8 atoms, spin-polarised): from 14 s (96 k-points) to 1.8 min (392 k-points, light settings) on 4 vCPUs (AMD EPYC), summing to 6.2 min.", "r²SCAN relaxation, 8 runs (spin-polarised): from 13 s (8 atoms, 360 k-points, 2 steps) to 2.9 min (32 atoms, 100 k-points, 8 steps) on 16 vCPUs, summing to 6.8 min.", "r²SCAN single point, 13 runs: from 5 s (8 atoms, 392 k-points, light settings) to 37 s (16 atoms, 196 k-points, spin-polarised, light settings) on 4 vCPUs (AMD EPYC), summing to 4.7 min.", "r²SCAN single point, 16 runs (spin-polarised): from 10 s (16 atoms, 200 k-points, light settings) to 88 s (32 atoms, 256 k-points) on 16 vCPUs, summing to 8.1 min.", "r²SCAN single point with band energies, 3 runs (16 atoms, 8×8×8 k-mesh, spin-polarised): from 45 s (bands at 31 k-points) to 56 s (bands at 103 k-points) on 16 vCPUs (AMD EPYC), summing to 2.5 min.", "Together these used 5.4 vCPU-hours."]}}